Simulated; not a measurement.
{"formula": "Ti2Ni3", "space_group": "Cmcm", "property": "relaxed structure and formation energy", "method": {"name": "r²SCAN", "program": "dft", "known_error": "On alloys and other crystals with few anions or none in our tests, it missed measured formation enthalpies by 0.05 eV per atom and volumes by 1.5% on average. Its competing phases and elements may have used any of our builds. Put on one zero, their energies agreed within 0.13 meV per atom in nine of ten, but about one magnetic run in fifty ended in another state."}, "notes": ["A learned potential took the relaxation's first steps, and DFT finished it. No distortion of lower symmetry was looked for, except any that an order of spins or orbitals brings, so the crystal may be unstable against one.", "The hull is built from a list of measured and predicted phases of these elements, in the same method. Most of those were relaxed by a learned potential and then loosely by DFT, which in a few left the potential's cell as it was.", "In our tests the cohesive energies of 22 transition metals missed by 0.4 eV per atom on average, and a compound carries its elements' errors in proportion.", "The states at the Fermi level are averaged over about 0.1 eV.", "A label such as Ni1 counts that element's sites, in the structure's order.", "The formation energy is relative to ω-Ti (lower in r²SCAN than its usual form) and ferromagnetic fcc Ni.", "Our list of phases has no other structure of this formula, so none was compared."], "values": {"formation_energy_eV_per_atom": -0.412, "energy_above_hull_meV_per_atom": 15, "cohesive_energy_eV_per_atom": 5.08, "band_gap_eV": 0.0, "states_at_fermi_level_per_eV_per_atom": 0.66, "unenhanced_sommerfeld_coefficient_mJ_per_K2_per_mol_of_atoms": 1.54, "density_g_per_cm3": 7.16, "volume_Å3_per_atom": 12.61, "magnetic_order": "none", "dimensions_of_bonding": 3, "is_polar": false, "nearest_neighbours_Å": {"Ti–Ni": 2.42}, "neighbours": {"Ti": "9 Ni at 2.42 to 2.75 Å and 3 Ti (1 at 2.90 and 2 at 2.96 Å)", "Ni1": "8 Ti (2 at 2.54, 4 at 2.61 and 2 at 2.75 Å) and 4 Ni (2 at 2.65 and 2 at 2.79 Å) [distorted anticuboctahedron]", "Ni2": "5 Ti at 2.42 to 2.62 Å and 7 Ni at 2.56 to 2.80 Å [anticuboctahedron]"}, "lowest_mixture_of_other_formulas": [{"formula": "TiNi", "space_group": "Cmcm", "share_of_atoms": 0.6, "formation_energy_eV_per_atom": -0.4, "structure_is_from": "the Materials Project"}, {"formula": "TiNi3", "space_group": "P6_3/mmc", "share_of_atoms": 0.4, "formation_energy_eV_per_atom": -0.465, "structure_is_from": "the Materials Project"}], "energy_above_that_mixture_meV_per_atom": 15}, "structure": {"cell": {"a": 13.251, "b": 4.428, "c": 4.298}, "sites": [["Ti", "8g", 0.1093, 0.2293, 0.25], ["Ni", "4c", 0, 0.7011, 0.25], ["Ni", "8g", 0.2002, 0.7028, 0.25]], "relaxed_in": "r²SCAN", "before_relaxation": {"source": "a calculated one, made by putting other elements into a structure from the Materials Project or the Crystallography Open Database and relaxing it with the learned potential PET-OMat", "space_group": "Cmcm", "cell": {"a": 13.418, "b": 4.432, "c": 4.34}, "sites": [["Ti", "8g", 0.1092, 0.232, 0.25], ["Ni", "4c", 0, 0.7072, 0.25], ["Ni", "8g", 0.1994, 0.7116, 0.25]]}}, "notes_on_the_results": {"notes": ["The relaxed crystal is itself among the listed phases, one built by analogy with a form of Ti₂Pd₃.", "No lower state came from starting with parallel or opposed spins."]}, "run_times": {"relaxation_and_ground_state": ["The learned potential PET-OMat, first guess at the structure, which DFT may not use (10 atoms): 16 s on 4 vCPUs (AMD EPYC).", "r²SCAN single point, 8 runs (10 atoms): from 8 s (240 k-points, light settings) to 33 s (240 k-points, spin-polarised, light settings) on 4 vCPUs (Intel Xeon), summing to 2.1 min.", "r²SCAN single point, 4 runs (20 atoms, spin-polarised, light settings): from 17 s (120 k-points) to 56 s (144 k-points) on 16 vCPUs, summing to 2.5 min.", "r²SCAN relaxation (10 atoms, 288 k-points, 6 steps): 17 s on 16 vCPUs (Intel Xeon).", "r²SCAN single point with band energies (10 atoms, 324 k-points, bands at 301 k-points): 13 s on 16 vCPUs (AMD EPYC).", "Together these used 57 vCPU-minutes."]}}